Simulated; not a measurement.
{"material": "amorphous Si₇₉B₁₁Li₁₀ oxide", "nominal_atomic_percent": {"B": 3.94, "Li": 3.58, "O": 64.22, "Si": 28.26}, "how_its_cells_were_made": "The learned potential PET-MAD-S 1.6 cooled 6 melts of about 100 atoms (starting temperature 4400 to 4500 K) at 120 K/ps, with its pressure corrected to DFT's, to 45% of their starting temperature, and then to 300 K in a few ps. VASP, in r²SCAN+rVV10 without spin, then relaxed each glass's atoms and volume at 0 K. Springs kept the hot anions from pairing. So fast a quench leaves more disorder than a real glass has, and the composition may really crystallise or unmix.", "caution": "Some of these results are doubtful; see the notes after them.", "cells": 6, "density": {"method": "The volume that VASP's r²SCAN+rVV10 gave after the learned potential's quench.", "known_error": "It was 4% from the measured density (root mean square) in 45 oxide glasses and dense films.", "g_per_cm3": 2.18}, "thermal_conductivity": {"method": "Calculated by the harmonic theory of Allen and Feldman, in r²SCAN+rVV10 without spin, by our plane-wave PAW DFT code. That relaxed each cell's atoms again at its volume, to 0.003 eV/Å, and found its force constants by perturbation theory, at 500 eV and Γ. They were interpolated to 4×4×4 wavevectors, with the long-ranged forces of the Born charges. A mode's diffusivity sums its couplings to the others by the heat flux, and we gave that sum's delta function a Gaussian's standard deviation of 1.4 to 1.6 meV, which is four spacings of the lower half of the modes. The modes have Bose–Einstein statistics, and the structure is frozen at every temperature. Anharmonicity, the long free paths of sound waves, any electrons' heat and a film's interfaces are left out.", "known_error": "It usually reads low, and it failed its check on films. For about 55 bulk oxide glasses at room temperature, it gave a median 0.8 of the measured value, and 0.65 to 1.1 for eight in ten. About a quarter of those were measured as diffusivities, which we multiplied by our own heat capacities. For 19 oxide and nitride films the median was 0.8 too, but that range was 0.5 to 1.6, and it predicted the changes between one laboratory's films no better than assuming none. In–Zn and In–Ga–Zn oxides read 0.45 to 0.75, and no oxide of Hf or Zr could be checked. Other temperatures are nearly unchecked, and the cold values can be much lower still, as Si₃N₄'s was at 100 K.", "numerical_tests": "In tests on three to fourteen oxide cells each, other k-points, a higher cutoff or HSE06 moved the value at 300 K by under 2%. Twice the atoms moved Al₂O₃'s by 2%, and SiO₂'s by −1 ± 8%. VASP's force constants, with our own sum, agreed within 3% in two cells.", "cautions": ["Some of these results are doubtful; see the notes after them."], "at_300_k_w_per_m_k": 0.889, "its_standard_error_over_the_cells": 0.03, "by_cell_at_300_k_w_per_m_k": {"1": 0.758, "2": 0.972, "3": 0.966, "4": 0.846, "5": 0.891, "6": 0.898}, "thermal_diffusivity_at_300_k_mm2_per_s": 0.523, "by_temperature_w_per_m_k": {"100 K": 0.443, "150 K": 0.615, "200 K": 0.736, "250 K": 0.823, "300 K": 0.889, "400 K": 0.978, "500 K": 1.03, "600 K": 1.07}, "notes_on_the_results": {"cautions": ["In cell 4, some interpolated modes away from Γ are imaginary, and are left out."]}}, "minimum_thermal_conductivity": {"method": "Cahill and Pohl's formula, for comparison, with the speeds of sound from Voigt's averages of VASP's r²SCAN+rVV10 elastic constants. For those a learned potential proposed how the ions follow a strain.", "known_error": "For about 75 oxides and nitrides, the value at 300 K was a median 1.0 times the measured one, and 0.7 to 1.6 for eight in ten. Such cells' Young's moduli average about a fifth under the measured ones, so the speeds are probably a tenth low.", "longitudinal_and_transverse_speeds_km_per_s": [5.58, 3.47], "at_300_k_w_per_m_k": 1.0, "at_high_temperature_w_per_m_k": 1.2}, "thermodynamics": {"method": "Our harmonic sums over the same r²SCAN+rVV10 modes of our DFT code, at constant volume.", "known_error": "They weren't checked against measurements. They leave out anharmonicity, expansion, the glass transition and the configurational entropy.", "heat_capacity_j_per_g_k": {"100 K": 0.28, "150 K": 0.438, "200 K": 0.571, "250 K": 0.684, "300 K": 0.779, "400 K": 0.926, "500 K": 1.03, "600 K": 1.1}, "vibrational_entropy_at_300_k_j_per_k_and_mole_of_atoms": 14.2, "zero_point_energy_mev_per_atom": 105.0}, "vibrations": {"method": "Our sums over the same harmonic r²SCAN+rVV10 modes and Allen–Feldman diffusivities of our DFT code, with the cells pooled. A participation ratio is 1 where all atoms share a mode's energy equally.", "known_error": "They weren't checked against measurements. In four cells of various glasses, VASP's wavenumbers agreed within about 5 cm⁻¹ (root mean square). So small a cell describes the lowest band poorly, and overstates a localised mode's participation ratio.", "columns": ["per cent of the modes", "their mean diffusivity in mm²/s", "per cent of the conductivity at 300 K", "their mean participation ratio at Γ", "per cent of the infrared intensity at Γ, by the Born charges of every cell"], "by_wavenumber_per_cm": {"0 to 100": [6.4, 0.909, 18.7, 0.47, 0.1], "100 to 200": [11.2, 0.769, 26.7, 0.46, 0.5], "200 to 300": [11.6, 0.599, 20.0, 0.44, 1.3], "300 to 400": [13.0, 0.466, 15.6, 0.48, 3.7], "400 to 500": [11.3, 0.332, 8.5, 0.44, 9.4], "500 to 600": [5.7, 0.276, 2.9, 0.36, 3.2], "600 to 700": [5.6, 0.31, 2.7, 0.3, 3.0], "700 to 800": [6.3, 0.3, 2.3, 0.29, 3.6], "800 to 900": [6.5, 0.137, 0.9, 0.18, 6.1], "900 to 1000": [3.4, 0.061, 0.1, 0.1, 9.7], "1000 to 1100": [7.7, 0.158, 0.7, 0.17, 36.7], "1100 to 1200": [6.8, 0.237, 0.6, 0.21, 12.4], "1200 to 1300": [2.6, 0.2, 0.2, 0.12, 3.3], "1300 to 1400": [1.0, 0.115, 0.0, 0.03, 4.1], "1400 to 1500": [0.6, 0.073, 0.0, 0.03, 2.3], "1500 to 1600": [0.2, 0.015, 0.0, 0.02, 0.5], "2000 to 2100": [0.1, 0.011, 0.0, 0.02, 0.4]}}, "dielectric_response": {"method": "Perturbation theory in r²SCAN+rVV10 by our DFT code, on a shifted 2×2×2 mesh, with the ions' part from the harmonic modes at Γ. One soft mode can dominate that part in a cell, so these are medians over every cell.", "known_error": "These weren't themselves checked against measurements. In 356 oxide cells both constants were a median 2% above those of a method in VASP, whose static constant erred by about 25% against measured oxides. That one was 1.6 to 1.8 times too high for five of nine films with much La or Zr, and only 0.4 to 0.6 of the four highest measured constants, those of Nb₂O₅, SrTa₂O₆, LaLuO₃ and a bismuth borate.", "electronic_dielectric_constant": 2.15, "static_dielectric_constant": 4.1, "mean_born_charges_e": {"B": 2.13, "Li": 1.05, "O": -1.59, "Si": 3.19}}, "notes_on_the_results": {"caution": ["In these cells, as last relaxed in r²SCAN+rVV10 by our DFT code, boron has only two neighbours within 2 Å at 2 of 24 sites. The learned potential's fast quench often leaves such atoms, which a real glass needn't have. In r²SCAN+rVV10, cells with them typically have a harmonic mode at 1,800 to 2,100 cm⁻¹, which cells without them lack."]}, "run_times": ["r²SCAN+rVV10 relaxation, perturbation theory with a field and Allen–Feldman sums in our DFT code, 6 runs (97 to 103 atoms): 390 to 478 s each on 16 vCPUs (AMD EPYC)."]}